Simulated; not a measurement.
{"stack_from_the_bottom_up": "Ru(0001) | Os2Al3(110)", "subject": "The electrical resistance and the adhesion of a clean, sharp join of two conductors, as at the floor of a via in a chip's wiring.", "series": ["Sharp joins with Ru(0001) (what changes is the other conductor, and with it the match of the lattices)", "Sharp joins with Os2Al3(110) (what changes is the other conductor, and with it the match of the lattices)"], "method": {"structure": "Plane-wave PAW r²SCAN in our DFT code, at 0 K, with a smooth cutoff centred on 540 eV and no spin–orbit coupling. The slab has 150 atoms and 94 Å², with vacuum beyond it and a dipole correction. Its crystals share one plane lattice, at which each bulk was relaxed along the normal. Each lead's outer planes keep that bulk's spacing, and the upper ones move as one block. The rest was relaxed with 8 k-points in the plane and 0.2 eV of Gaussian smearing, without spin.", "search": "The learned potentials PET-MAD-XS and PET-MAD proposed forms, in 360 relaxations and short anneals. Those varied each crystal's translation and twin, and the number of each lead's atoms at its face (by whole formula units), which come from or go to its bulk. 2 of 2 independent searches ended within 0.01 J/m² of PET-MAD's lowest. r²SCAN relaxed 4 forms, and the lowest that kept both leads' crystals whole is given. The faces, their terminations and orientation, and the repeat were chosen, and not searched. The interfaces were kept sharp, so mixing and reaction weren't tried.", "resistance": "Landauer transmission at zero bias between two semi-infinite perfect crystals, from plane-wave PAW DFT in our DFT code, in r²SCAN, PBEsol, LAK (the meta-GGA of Lebeda, Aschebrock and Kümmel) and PBEsol+SOC (with spin–orbit coupling), all on one structure. The junction's potential comes from a slab of 300 atoms, with about 15 Å or more of each crystal, k-points that span 38 Å or more, a Gaussian smearing of 0.1 eV and no search for lower electronic states. Each crystal's potential comes from a bulk run of its own. The plane waves fade out smoothly around 540 eV in r²SCAN, 360 eV in PBEsol, 570 eV in LAK and 360 eV in PBEsol+SOC. The conductance per area, G, is averaged over the electrons' energies at 300 K, with the atoms at rest, and is summed over 52 inequivalent k-points in r²SCAN, on a fixed mesh of 10×10. With G₁ and G₂ the perfect crystals' ballistic conductances, the specific resistance is 1/G − (1/G₁ + 1/G₂)/2, a formula that takes the arriving electrons' directions to be randomised. 1 fΩ m² is 10⁻¹⁵ Ω m².", "adhesion": "The work of adhesion parts two materials. A bare lead is left with a perfect, pure face, for which any atoms come from or go to its bulk. Each half keeps the stack's plane lattice, and was shaken and relaxed by r²SCAN, with no search for reconstructions. The energies are single points with 18 k-points and 0.15 eV of smearing, extrapolated to none, each with a search for lower electronic states, which tries other magnetic orders in r²SCAN only. PBEsol and RPBE use r²SCAN's structures, scaled evenly to their own mean volume of the two leads."}, "checks_and_errors": {"resistance": "This method missed its lab check. On sharp joins of 27 pairs of elemental metals, the main method differed from the resistances measured in cold, mostly sputtered multilayers by a factor of 1.8 on average, with 16 too high, and several off by over threefold. A magnet counted by a quarter of the sum of its two spins' resistances. Without the 4 pairs that mix most in those samples the mean factor was 1.6. Where two pairs' measurements differ by over 75%, it ordered them rightly 83% of the time. Through a layer of h-BN it was many orders of magnitude under the one measurement, whose transferred sheet may not have been in clean contact. We found no usable measurement for a conducting liner, a residue or a compound's join. As a second code, SIESTA with TBtrans repeated 88 of our smaller junctions in PBEsol, on the same structures and by the same formula. Of those, 53 had a liner or residue, and 81 were drawn at random. It gave no result on 2 more. It hadn't finished 2 more. Our DFT code's whole resistance differed from SIESTA's by a median 1.9%, and by at most 17%.", "adhesion": "Works of adhesion missed our lab check, on 12 similar pairs, nearly all with Cu. Clean cells at 0 K differed from the measurements, most of which were made hot, by 99% of their size on average (10 too high).", "our_tests_of_these_stacks": "In 12 stacks, longer leads with refined k-points moved the resistance by under 4%, but by 9% through graphene. In eight, denser k-points moved the work by under 1%. Relaxing 4 Å more of each lead moved the work by up to 3%, and the resistance by up to 4% in six joins and by 5, 9 and 21% through three crystalline films. In 12 joins drawn at random, a search of twice the effort from another seed found a form over 0.01 J/m² lower once, by 0.02 J/m². Another orientation can change both values far more. ", "limits": "A real join is often rough, mixed or contaminated. A small repeat has no widely spaced misfit dislocations, and fixes the crystals' orientation and strain."}, "layers_in_r²SCAN": {"lower Ru": {"crystal": "hcp", "surface_cells": 15, "principal_strains_in_the_plane_percent": [0.4, -1.3], "strain_along_the_normal_percent": 0.2}, "upper Os2Al3": {"crystal": "Os2Al3 type", "surface_cells": 3, "principal_strains_in_the_plane_percent": [1.3, -0.4], "strain_along_the_normal_percent": -0.2, "least_angle_between_its_closest_rows_and_those_of_the_crystal_below_deg": 26}, "atoms_added_to_the_lower_and_the_upper_lead's_perfect_face": [0, 0]}, "resistance": {"by_method": {"r²SCAN": {"specific_resistance_fOhm_m2": 1.95, "conductance_per_fOhm_m2": 0.3174, "perfect_crystal's_ballistic_conductance_per_fOhm_m2": {"lower Ru": 1.7, "upper Os2Al3": 0.551}, "percent_of_channels_reflected": {"lower Ru": 81.3, "upper Os2Al3": 42.4}, "percent_that_must_reflect_for_want_of_a_channel_at_the_same_wavevector_of_this_cell": {"lower Ru": 68.0, "upper Os2Al3": 0.0}, "change_in_the_resistance_on_every_other_k_point_percent": 0.4}, "PBEsol": {"specific_resistance_fOhm_m2": 1.83, "conductance_per_fOhm_m2": 0.3336, "perfect_crystal's_ballistic_conductance_per_fOhm_m2": {"lower Ru": 1.69, "upper Os2Al3": 0.571}, "percent_of_channels_reflected": {"lower Ru": 80.3, "upper Os2Al3": 41.6}, "percent_that_must_reflect_for_want_of_a_channel_at_the_same_wavevector_of_this_cell": {"lower Ru": 66.0, "upper Os2Al3": 0.0}, "change_in_the_resistance_on_every_other_k_point_percent": -0.5}, "LAK": {"specific_resistance_fOhm_m2": 2.04, "conductance_per_fOhm_m2": 0.3072, "perfect_crystal's_ballistic_conductance_per_fOhm_m2": {"lower Ru": 1.71, "upper Os2Al3": 0.542}, "percent_of_channels_reflected": {"lower Ru": 82.0, "upper Os2Al3": 43.3}, "percent_that_must_reflect_for_want_of_a_channel_at_the_same_wavevector_of_this_cell": {"lower Ru": 68.0, "upper Os2Al3": 0.0}, "change_in_the_resistance_on_every_other_k_point_percent": 0.9}, "PBEsol+SOC": {"specific_resistance_fOhm_m2": 2.11, "conductance_per_fOhm_m2": 0.3001, "perfect_crystal's_ballistic_conductance_per_fOhm_m2": {"lower Ru": 1.67, "upper Os2Al3": 0.541}, "percent_of_channels_reflected": {"lower Ru": 82.0, "upper Os2Al3": 44.5}, "percent_that_must_reflect_for_want_of_a_channel_at_the_same_wavevector_of_this_cell": {"lower Ru": 68.0, "upper Os2Al3": 1.0}, "change_in_the_resistance_on_every_other_k_point_percent": 0.9}}, "range_across_methods_as_percent_of_their_mean": 14.2, "what_it_adds_to_a_via_of_10_by_10_nm_in_r²SCAN_ohm": 19.5, "specific_resistance_if_the_join_scattered_every_electron_at_random_from_r²SCAN's_leads_fOhm_m2": 1.2}, "adhesion": {"lower Ru | upper Os2Al3": {"work_of_adhesion_J_m2": {"r²SCAN": 4.31, "PBEsol": 4.54, "RPBE": 3.63}, "work_functions_of_the_parted_faces_in_r²SCAN_eV": {"lower half": 4.98, "upper half": 4.87}}}, "other_low_forms": [{"r²SCAN_energy_over_the_given_form_J_m2": 0.012, "r²SCAN_specific_resistance_fOhm_m2": 1.93}], "with_copper_for_comparison": {"Cu(111) | Ru(0001)": {"specific_resistance_fOhm_m2": {"r²SCAN": 1.05, "PBEsol": 1.06, "LAK": 1.04}, "work_of_adhesion_J_m2": {"r²SCAN": 3.33, "PBEsol": 3.56, "RPBE": 2.57}}, "Cu(111) | Os2Al3(110)": {"specific_resistance_fOhm_m2": {"r²SCAN": 2.54, "PBEsol": 2.41, "LAK": 2.74, "PBEsol+SOC": 2.5}, "work_of_adhesion_J_m2": {"r²SCAN": 3.17, "PBEsol": 3.32, "RPBE": 2.47}}}, "bonds_and_charges_in_r²SCAN": {"lower Ru | upper Os2Al3": {"spacing_of_the_two_first_layers_A": 2.31, "their_ranges_of_heights_A": [0.15, 0.28], "pairs_of_the_two_materials": {"Ru-Al": {"shortest_A": 2.46, "within_3.19_A": {"per_nm2": 20.2, "mean_A": 2.73}}, "Ru-Os": {"shortest_A": 2.52, "within_3.47_A": {"per_nm2": 23.4, "mean_A": 2.88}}}, "atoms_at_the_interface": {"lower Ru": {"Ru": {"atoms": 15, "mean_bader_charge_e": -0.22}}, "upper Os2Al3": {"Al": {"atoms": 9, "mean_bader_charge_e": 2.07}, "Os": {"atoms": 6, "mean_bader_charge_e": -2.45}}}}, "the leads' deeper relaxed planes": {"lower Ru": {"Ru": {"atoms": 30, "mean_bader_charge_e": 0.01}}, "upper Os2Al3": {"Al": {"atoms": 18, "mean_bader_charge_e": 2.17}, "Os": {"atoms": 12, "mean_bader_charge_e": -3.31}}}, "net_bader_charge_e_per_nm2": {"lower Ru": -3.3, "upper Os2Al3": 3.3}}, "structure": {"about": "The relaxed slab. Its first 30 atoms and its next 30 are perfect crystal, which the lower and the upper lead continue.", "cell_A": [[9.7132, 0.0, 0.0], [0.5391, 9.6968, 0.0], [0.0, 0.0, 33.0]], "atoms_A": [["Ru", 0.002, 0.002, 8.636], ["Ru", 0.794, 2.588, 8.636], ["Ru", 1.585, 5.174, 8.636], ["Ru", 2.376, 7.76, 8.636], ["Ru", 2.628, 0.649, 8.636], ["Ru", 3.42, 3.234, 8.636], ["Ru", 4.211, 5.82, 8.636], ["Ru", 5.002, 8.406, 8.636], ["Ru", 5.255, 1.295, 8.636], ["Ru", 6.046, 3.881, 8.636], ["Ru", 6.837, 6.467, 8.636], ["Ru", 7.628, 9.053, 8.636], ["Ru", 7.881, 1.942, 8.636], ["Ru", 8.672, 4.527, 8.636], ["Ru", 9.463, 7.113, 8.636], ["Ru", 0.885, 8.186, 6.5], ["Ru", 1.137, 1.075, 6.5], ["Ru", 1.928, 3.661, 6.5], ["Ru", 2.719, 6.247, 6.5], ["Ru", 3.511, 8.833, 6.5], ["Ru", 3.763, 1.722, 6.5], ["Ru", 4.554, 4.307, 6.5], ["Ru", 5.346, 6.893, 6.5], ["Ru", 6.137, 9.479, 6.5], ["Ru", 6.389, 2.368, 6.5], ["Ru", 7.18, 4.954, 6.5], ["Ru", 7.972, 7.54, 6.5], ["Ru", 8.224, 0.429, 6.5], ["Ru", 9.015, 3.015, 6.5], ["Ru", 9.807, 5.6, 6.5], ["Al", 0.972, 8.226, 23.897], ["Al", 4.03, 4.994, 23.897], ["Al", 7.088, 1.762, 23.897], ["Al", 5.617, 9.558, 23.897], ["Al", 8.676, 6.326, 23.897], ["Al", 2.02, 3.094, 23.897], ["Al", 2.442, 0.43, 23.897], ["Al", 6.039, 6.894, 23.897], ["Al", 9.097, 3.662, 23.897], ["Os", 3.597, 7.648, 23.897], ["Os", 6.655, 4.415, 23.897], ["Os", 9.714, 1.183, 23.897], ["Os", 4.462, 2.34, 23.897], ["Os", 8.059, 8.805, 23.897], ["Os", 1.404, 5.573, 23.897], ["Al", 2.501, 6.61, 26.09], ["Al", 5.559, 3.378, 26.09], ["Al", 8.617, 0.146, 26.09], ["Al", 7.146, 7.942, 26.09], ["Al", 0.491, 4.71, 26.09], ["Al", 3.549, 1.478, 26.09], ["Al", 4.51, 8.511, 26.09], ["Al", 7.568, 5.278, 26.09], ["Al", 0.913, 2.046, 26.09], ["Os", 5.126, 6.032, 26.09], ["Os", 8.185, 2.799, 26.09], ["Os", 2.068, 9.264, 26.09], ["Os", 5.991, 0.724, 26.09], ["Os", 9.588, 7.189, 26.09], ["Os", 2.933, 3.957, 26.09], ["Ru", 0.93, 8.23, 15.126], ["Ru", 1.157, 1.0, 14.98], ["Ru", 1.883, 3.655, 14.996], ["Ru", 2.764, 6.161, 15.06], ["Ru", 3.443, 8.852, 14.983], ["Ru", 3.837, 1.792, 15.016], ["Ru", 4.574, 4.322, 15.049], ["Ru", 5.41, 6.95, 14.999], ["Ru", 6.133, 9.433, 14.996], ["Ru", 6.409, 2.376, 15.05], ["Ru", 7.124, 4.911, 14.995], ["Ru", 8.024, 7.524, 14.985], ["Ru", 8.141, 0.474, 15.064], ["Ru", 9.086, 3.075, 15.006], ["Ru", 9.793, 5.639, 14.987], ["Ru", 10.238, 9.685, 12.942], ["Ru", 0.785, 2.576, 12.87], ["Ru", 1.583, 5.175, 12.942], ["Ru", 2.366, 7.741, 12.946], ["Ru", 2.647, 0.663, 12.915], ["Ru", 3.411, 3.23, 12.912], ["Ru", 4.228, 5.827, 12.928], ["Ru", 4.993, 8.395, 12.868], ["Ru", 5.255, 1.283, 12.914], ["Ru", 6.037, 3.866, 12.9], ["Ru", 6.84, 6.463, 12.908], ["Ru", 7.634, 9.046, 12.941], ["Ru", 7.895, 1.955, 12.928], ["Ru", 8.671, 4.523, 12.906], ["Ru", 9.462, 7.107, 12.846], ["Ru", 0.892, 8.188, 10.785], ["Ru", 1.136, 1.061, 10.776], ["Ru", 1.927, 3.66, 10.777], ["Ru", 2.722, 6.238, 10.764], ["Ru", 3.501, 8.828, 10.779], ["Ru", 3.772, 1.726, 10.774], ["Ru", 4.551, 4.305, 10.78], ["Ru", 5.351, 6.892, 10.773], ["Ru", 6.14, 9.473, 10.777], ["Ru", 6.394, 2.359, 10.779], ["Ru", 7.173, 4.945, 10.765], ["Ru", 7.974, 7.541, 10.77], ["Ru", 8.219, 0.428, 10.765], ["Ru", 9.019, 3.014, 10.773], ["Ru", 9.813, 5.597, 10.769], ["Al", 5.552, 3.377, 17.392], ["Al", 8.684, 0.097, 17.492], ["Al", 2.461, 6.679, 17.506], ["Al", 0.553, 4.689, 17.248], ["Al", 3.469, 1.398, 17.417], ["Al", 7.119, 7.996, 17.257], ["Al", 7.655, 5.346, 17.373], ["Al", 0.872, 2.087, 17.236], ["Al", 4.542, 8.468, 17.228], ["Os", 8.073, 2.745, 17.29], ["Os", 2.055, 9.252, 17.33], ["Os", 5.077, 5.929, 17.285], ["Os", 9.597, 7.197, 17.308], ["Os", 3.018, 3.991, 17.282], ["Os", 6.031, 0.811, 17.287], ["Al", 7.088, 1.756, 19.589], ["Al", 0.97, 8.225, 19.565], ["Al", 4.024, 4.997, 19.584], ["Al", 2.013, 3.081, 19.49], ["Al", 5.602, 9.552, 19.488], ["Al", 8.677, 6.329, 19.557], ["Al", 9.097, 3.675, 19.482], ["Al", 2.434, 0.426, 19.574], ["Al", 6.052, 6.894, 19.486], ["Os", 9.729, 1.217, 19.508], ["Os", 3.634, 7.663, 19.509], ["Os", 6.668, 4.427, 19.514], ["Os", 1.388, 5.545, 19.506], ["Os", 4.45, 2.33, 19.523], ["Os", 8.031, 8.792, 19.505], ["Al", 8.613, 0.151, 21.702], ["Al", 2.506, 6.606, 21.702], ["Al", 5.561, 3.379, 21.712], ["Al", 3.555, 1.483, 21.728], ["Al", 7.144, 7.936, 21.716], ["Al", 0.485, 4.705, 21.716], ["Al", 0.918, 2.05, 21.718], ["Al", 4.516, 8.516, 21.719], ["Al", 7.564, 5.274, 21.723], ["Os", 2.066, 9.261, 21.724], ["Os", 5.133, 6.039, 21.713], ["Os", 8.193, 2.806, 21.713], ["Os", 2.925, 3.952, 21.713], ["Os", 5.985, 0.717, 21.714], ["Os", 9.59, 7.19, 21.719]]}, "run_times": ["r²SCAN relaxation of a bulk crystal, in our DFT code, 2 runs (2 to 5 atoms): 13 to 52 s each on 8 vCPUs (AMD EPYC).", "r²SCAN relaxation of the bulk crystals on their common plane lattice, in our DFT code (5 atoms): 273 s on 16 vCPUs (Intel Xeon).", "search for the stack's forms with the learned potentials PET-MAD-XS and PET-MAD, 2 runs (150 atoms): 469 to 666 s each on 16 vCPUs (AMD EPYC).", "r²SCAN relaxation of the stack, in our DFT code, 4 runs (149 to 150 atoms): 33 to 44 s each on one H100.", "r²SCAN single point of a strained bulk crystal, in our DFT code (2 atoms): 144 s on 16 vCPUs (Intel Xeon).", "r²SCAN single point, in our DFT code, 3 runs (75 to 150 atoms): 46 to 96 s each on one H100.", "r²SCAN relaxation of one of the parted halves, in our DFT code, 2 runs (75 atoms): 74 to 121 s each on 16 vCPUs (AMD EPYC).", "r²SCAN single point, in our DFT code, in which at least one calculation stopped for want of memory: 699 s on 16 vCPUs (Intel Xeon).", "PBEsol relaxation of a bulk crystal, in our DFT code, 2 runs (2 to 5 atoms): 8 to 36 s each on 16 vCPUs (AMD EPYC).", "PBEsol single point, in our DFT code, in which at least one calculation stopped for want of memory: 202 s on 16 vCPUs (Intel Xeon).", "PBEsol single point, in our DFT code, 2 runs (75 to 150 atoms): 28 to 48 s each on one H100.", "RPBE relaxation of a bulk crystal, in our DFT code, 2 runs (2 to 5 atoms): 6 to 19 s each on 16 vCPUs (AMD EPYC).", "RPBE single point, in our DFT code, in which at least one calculation stopped for want of memory: 604 s on 16 vCPUs (Intel Xeon).", "RPBE single point, in our DFT code, 2 runs (75 to 150 atoms): 28 to 51 s each on one H100.", "r²SCAN single point, in our DFT code (75 atoms): 2,079 s on 16 vCPUs (Intel Xeon).", "PBEsol single point, in our DFT code (75 atoms): 738 s on 16 vCPUs (Intel Xeon).", "RPBE single point, in our DFT code (75 atoms): 538 s on 16 vCPUs (Intel Xeon).", "r²SCAN transmission in our DFT code, 2 runs (300 atoms): 193 to 203 s each on one H100.", "PBEsol transmission in our DFT code (300 atoms): 137 s on one H100.", "LAK transmission in our DFT code (300 atoms): 197 s on one H100.", "PBEsol+SOC transmission in our DFT code (300 atoms): 973 s on one H100."]}